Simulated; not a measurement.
{"film": "amorphous GeSe", "gas": "Ar", "method": "Plane-wave PAW DFT in VASP 6.6.1, at Γ, in fixed periodic cells with one neutral molecule or atom of the gas. The learned potential PET-MAD-S 1.6, with D3, proposed the sites and paths, and chose the optimiser's steps. Any structure here was then relaxed on r²SCAN+rVV10's own forces, with a cutoff of 400 eV and VASP's standard PAW datasets for most non-metals. Those settings also gave the vibrations, and leave multiple bonds such as N₂'s about 1% too long. Energies are single points at those structures, with more accurate datasets and a cutoff of 600 eV, in r²SCAN+rVV10, rev-vdW-DF2, PBE0-D3(BJ) and r²SCAN. The last lacks long-range dispersion, and any of them may prefer another site or path than the first's. Spin is assumed to be absent. Energies have no zero-point or thermal term, unless they say so.", "cells": "The film is modelled by 6 periodic cells, with no surface, which were chosen from 10 for a low energy and a wide gap. First a learned NEP potential quenched them from the melt at a median of about 0.5 K/ps under 0.3 GPa, and the learned PET-MAD-S 1.6 annealed those. r²SCAN, in an earlier build of our DFT code, then aged each by keeping whichever of over 100 local disturbances lowered it, and r²SCAN+rVV10 relaxed it to zero stress. This case tried 5 of them, with their atoms relaxed again in VASP.", "check_against_measurements": "This case has no verdict of its own. r²SCAN+rVV10's medians, with zero-point energy, were compared with measurements by marks that were set beforehand. For He, Ne, H₂, O₂, Ar and N₂ in plain, melt-quenched amorphous SiO₂ they're 0.07 eV from silica glass's heats of solution on average, and five bind too strongly. That passes the mark of 0.1 eV, but is 64% of their mean size, so it shows little more than that they're small. SiO₂ of ordinary density that was built by bond switching does the same.", "known_errors": "These are in r²SCAN+rVV10, with percentages of the values' mean size. A case's cells scatter by 0.12 eV (33%) on average, as a standard deviation, so a median of five is itself rough. In cells of 22 films, nearly all of light elements, eight k-points, relaxing at the final settings, or single points in a second code (our DFT code) each moved the value by at most 0.006 eV (under 2%) on average, as did eight copies of the cell with one molecule, in the learned potential. A harder search from another seed found a site more than 0.05 eV lower in 1 of 30 cells, by 0.38 eV (57% of that one).", "film_alone": {"atoms_in_a_cell": {"Ge": 52, "Se": 52}, "density_g_per_cm3": 4.74, "median_gap_at_Γ_eV": {"r²SCAN+rVV10": 0.9, "rev-vdW-DF2": 0.73, "PBE0-D3(BJ)": 1.92, "r²SCAN": 0.91}}, "definitions": "A cell's energy of solution is that of moving one molecule or atom from the vacuum to the lowest site found in that cell, and is negative where it binds. The gas has to stay whole, with no new covalent bond, though it may bind to a metal's ion, and H₂O, NH₃, HF and H₂ to any cation. The potential relaxed it from dozens of starts in each cell, and r²SCAN+rVV10 from the lowest few of those. A real film also has rare sites that cells so small lack, which could hold the first of a gas more tightly. The gas's vibrations are harmonic, with the film held. One whose force constant is negative or under 0.05 eV/Å² is listed as soft, and is raised to that wherever it's used. The film's strain energy is that of its atoms as they stand, with the gas taken away, minus the relaxed film's. Two of the film's atoms count as bonded up to 0.33 Å beyond their covalent radii's sum, but not a metal to a metal, Si or Ge, nor two cations that only share an edge. A bond is listed as broken or made only if their distance also changes by more than 0.5 Å.", "cells_with_a_value": 5, "median_energy_of_solution_eV": {"r²SCAN+rVV10": 0.17, "rev-vdW-DF2": 0.21, "PBE0-D3(BJ)": 0.19, "r²SCAN": 0.41}, "methods_with_dispersion_agree": {"on_the_sign": true, "spread_eV": 0.04, "as_a_percent_of_r²SCAN+rVV10's": 24}, "r²SCAN+rVV10's_median_with_the_gas's_zero-point_energy_eV": 0.19, "by_cell": {"cell 1": {"energy_above_the_free_gas_eV": {"r²SCAN+rVV10": -0.25, "rev-vdW-DF2": -0.21, "PBE0-D3(BJ)": -0.23, "r²SCAN": -0.03}, "r²SCAN+rVV10": {"zero-point_energy_above_the_free_gas's_eV": 0.01, "gas's_wavenumbers_per_cm": [60, 70, 80], "nearest_contacts_Å": "Ar···Se 3.55, Ar···Se 3.70, Ar···Ge 3.71, Ar···Se 3.74, Ar···Se 3.79, Ar···Se 3.83", "gas's_Bader_charge": -0.04, "from_its_centre_to_the_untouched_film's_nearest_atom_Å": 3.42, "film's_largest_move_Å": "Se 0.14", "film's_strain_energy_eV": 0.01, "film's_bonds_changed": "none", "film's_atoms_within_4_Å_of_that_centre": "Se -2.08 -2.83 -0.52; Se 3.26 0.06 1.75; Ge 1.97 -1.74 2.63; Se -1.76 2.50 2.15; Se 0.93 3.66 -0.26; Se 2.86 0.71 -2.44; Ge -0.47 -1.44 3.53; Se -3.55 0.78 -1.39"}}, "cell 2": {"energy_above_the_free_gas_eV": {"r²SCAN+rVV10": 0.3, "rev-vdW-DF2": 0.33, "PBE0-D3(BJ)": 0.35, "r²SCAN": 0.53}, "r²SCAN+rVV10": {"zero-point_energy_above_the_free_gas's_eV": 0.02, "gas's_wavenumbers_per_cm": [90, 100, 150], "nearest_contacts_Å": "Ar···Ge 3.24, Ar···Se 3.27, Ar···Se 3.28, Ar···Se 3.32, Ar···Ge 3.41, Ar···Se 3.52", "gas's_Bader_charge": -0.05, "from_its_centre_to_the_untouched_film's_nearest_atom_Å": 2.75, "film's_largest_move_Å": "Ge 0.69", "film's_strain_energy_eV": 0.2, "film's_bonds_changed": "none", "film's_atoms_within_4_Å_of_that_centre": "Ge -0.53 -3.15 0.51; Se -2.00 2.58 -0.19; Se -0.10 -1.58 -2.87; Se 1.72 2.51 1.34; Ge 2.02 -2.74 -0.09; Se -2.37 -0.69 2.51; Se 3.49 -0.82 -0.30; Se 2.03 -0.41 3.04; Se 0.51 1.82 -3.18; Ge 0.44 1.50 3.40; Ge 0.16 3.80 0.09"}}, "cell 3": {"energy_above_the_free_gas_eV": {"r²SCAN+rVV10": -0.19, "rev-vdW-DF2": -0.17, "PBE0-D3(BJ)": -0.19, "r²SCAN": 0.02}, "r²SCAN+rVV10": {"zero-point_energy_above_the_free_gas's_eV": 0.01, "gas's_wavenumbers_per_cm": [30, 70, 90], "nearest_contacts_Å": "Ar···Se 3.46, Ar···Se 3.56, Ar···Se 3.69, Ar···Ge 3.72, Ar···Se 3.77, Ar···Se 3.86", "gas's_Bader_charge": -0.04, "from_its_centre_to_the_untouched_film's_nearest_atom_Å": 3.36, "film's_largest_move_Å": "Se 0.20", "film's_strain_energy_eV": 0.02, "film's_bonds_changed": "none", "film's_atoms_within_4_Å_of_that_centre": "Se 0.86 -2.64 2.07; Se 0.83 1.34 -3.19; Se -1.49 1.08 3.19; Ge -3.33 0.21 1.66; Se 1.77 3.32 -0.10; Se 1.80 -3.23 -1.11; Se -3.27 2.11 0.09"}}, "cell 4": {"energy_above_the_free_gas_eV": {"r²SCAN+rVV10": 0.44, "rev-vdW-DF2": 0.5, "PBE0-D3(BJ)": 0.27, "r²SCAN": 0.68}, "r²SCAN+rVV10": {"zero-point_energy_above_the_free_gas's_eV": 0.02, "gas's_wavenumbers_per_cm": [70, 100, 150], "nearest_contacts_Å": "Ar···Se 3.14, Ar···Ge 3.22, Ar···Se 3.31, Ar···Ge 3.41, Ar···Se 3.46, Ar···Ge 3.47", "gas's_Bader_charge": -0.05, "from_its_centre_to_the_untouched_film's_nearest_atom_Å": 2.19, "film's_largest_move_Å": "Se 1.07", "film's_strain_energy_eV": 0.34, "part_of_that_which_stays_once_the_film_is_relaxed_without_the_gas_eV": 0.07, "film's_bonds_changed": {"broken": {"Ge–Se": 1}}, "film's_atoms_within_4_Å_of_that_centre": "Se 1.11 2.90 0.46; Ge 0.36 -3.18 0.37; Se -0.43 -1.02 -3.12; Ge -2.96 -1.69 -0.20; Se -2.25 -1.21 2.33; Ge 1.32 -2.53 -1.97; Se -2.76 2.38 0.47; Se 0.71 -0.47 3.67; Ge -0.94 3.80 -0.25; Ge -0.27 -2.60 2.92"}}, "cell 5": {"energy_above_the_free_gas_eV": {"r²SCAN+rVV10": 0.17, "rev-vdW-DF2": 0.21, "PBE0-D3(BJ)": 0.19, "r²SCAN": 0.41}, "r²SCAN+rVV10": {"zero-point_energy_above_the_free_gas's_eV": 0.02, "gas's_wavenumbers_per_cm": [90, 100, 130], "nearest_contacts_Å": "Ar···Se 3.34, Ar···Se 3.36, Ar···Se 3.36, Ar···Se 3.44, Ar···Ge 3.48, Ar···Se 3.49", "gas's_Bader_charge": -0.05, "from_its_centre_to_the_untouched_film's_nearest_atom_Å": 2.74, "film's_largest_move_Å": "Se 0.60", "film's_strain_energy_eV": 0.18, "film's_bonds_changed": "none", "film's_atoms_within_4_Å_of_that_centre": "Se -1.43 0.11 -3.02; Se -1.69 -0.37 2.88; Se 3.29 -0.28 0.63; Se -1.17 3.16 0.71; Ge 0.45 0.87 3.34; Se 0.30 -3.46 -0.28; Se 1.30 2.57 -2.02; Ge 0.66 -2.82 2.18; Ge 2.24 -0.93 2.71; Se -3.03 -1.96 -0.67; Ge 0.08 -1.54 -3.55; Se 2.37 -1.52 -2.68"}}}, "run_times": ["r²SCAN+rVV10 relaxation and vibrations of the free gas, in VASP (1 atoms): 98 s on 16 vCPUs (Intel Xeon).", "single points in r²SCAN+rVV10, then rev-vdW-DF2, then r²SCAN, then PBE0-D3(BJ), in VASP, 16 runs (1 to 105 atoms): 177 to 10,136 s each on 16 vCPUs (AMD EPYC, Intel Xeon).", "r²SCAN+rVV10 relaxation of the film alone, in VASP, 13 runs (104 atoms): 705 to 5,268 s each on 16 vCPUs (AMD EPYC, Intel Xeon).", "the search for sites and paths with the learned potential PET-MAD-S 1.6, 5 runs (105 atoms): 962 to 5,869 s each on 16 vCPUs (AMD EPYC, Intel Xeon).", "r²SCAN+rVV10 relaxation of the gas at a site, in VASP, 13 runs (105 atoms): 745 to 7,181 s each on 16 vCPUs (AMD EPYC, Intel Xeon).", "r²SCAN+rVV10 search for the saddle at a top, in VASP, 42 runs (105 atoms): 1,954 to 20,560 s each on 16 vCPUs (AMD EPYC, Intel Xeon).", "r²SCAN+rVV10 relaxations from both sides of the highest top, in VASP, 5 runs (105 atoms): 4,191 to 7,064 s each on 16 vCPUs (AMD EPYC, Intel Xeon).", "single points in r²SCAN+rVV10, in VASP, 10 runs (104 atoms): 1,227 to 2,354 s each on 16 vCPUs (AMD EPYC, Intel Xeon).", "r²SCAN+rVV10 vibrations of the gas in the held film, in VASP, 10 runs (105 atoms): 1,185 to 3,098 s each on 16 vCPUs (AMD EPYC, Intel Xeon).", "r²SCAN+rVV10 second search for a saddle, with the electrons converged to 1e-7 eV, in VASP, 3 runs (105 atoms): 2,346 to 6,464 s each on 16 vCPUs (AMD EPYC, Intel Xeon)."]}